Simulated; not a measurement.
{"formula": "V12Ga3Sn", "space_group": "Pmmm", "property": "relaxed structure and formation energy", "method": {"name": "r²SCAN", "program": "dft", "known_error": "On magnetic metals in our tests, it missed measured formation enthalpies by 0.08 eV per atom and volumes by 2% on average. Its competing phases and elements may have used any of our builds. Put on one zero, their energies agreed within 0.13 meV per atom in nine of ten, but about one magnetic run in fifty ended in another state."}, "notes": ["A learned potential took the relaxation's first steps, and DFT finished it. No distortion of lower symmetry was looked for, except any that an order of spins or orbitals brings, so the crystal may be unstable against one.", "The values with spin–orbit coupling rest on a further run, with no atom moved and the spins started along c. All the others leave it out.", "The hull is built from a list of measured and predicted phases of these elements, in the same method. Most of those were relaxed by a learned potential and then loosely by DFT, which in a few left the potential's cell as it was.", "In our tests the cohesive energies of 22 transition metals missed by 0.4 eV per atom on average, and a compound carries its elements' errors in proportion.", "The states at the Fermi level are averaged over about 0.1 eV.", "A label such as V1 counts that element's sites, in the structure's order.", "The formation energy is relative to bcc V, α-Ga and grey Sn.", "Our list of phases has no other structure of this formula, so none was compared.", "r²SCAN puts grey tin, the reference for Sn, about 0.1 eV per atom too far below white tin, the metal (against the real difference in Mehl et al., arXiv:2010.07168). So a metal's formation energy can be about 0.1 eV too high for each Sn atom, as our fit to measured intermetallics also finds, with a wide scatter. That changes its energy above the hull only where elemental Sn is a competing phase.", "r²SCAN can give a metal moments that are too large, or that the real one lacks, and can choose the wrong order."], "caution": "Some of these results are doubtful; see the notes after them.", "values": {"formation_energy_eV_per_atom": -0.201, "energy_above_hull_meV_per_atom": 44, "cohesive_energy_eV_per_atom": 4.44, "band_gap_eV": 0.0, "states_at_fermi_level_per_eV_per_atom": 0.96, "unenhanced_sommerfeld_coefficient_mJ_per_K2_per_mol_of_atoms": 2.26, "density_g_per_cm3": 6.88, "volume_Å3_per_atom": 14.17, "magnetic_order": "antiferromagnetic", "kind_of_order_is_decided_in_this_method": true, "net_moment_μB_per_formula_unit": 0.0, "formation_energy_with_spin_orbit_eV_per_atom": -0.201, "band_gap_with_spin_orbit_eV": 0.0, "states_at_fermi_level_with_spin_orbit_per_eV_per_atom": 0.96, "dimensions_of_bonding": 3, "is_polar": false, "nearest_neighbours_Å": {"V–V": 2.33, "V–Ga": 2.65, "V–Sn": 2.73}, "neighbours": {"V1 and V3": "10 V (2 at 2.35 to 2.45 and 8 at 2.89 to 2.96 Å) and 4 Ga at 2.68 to 2.73 Å", "V2 and V4": "10 V (2 at 2.33 to 2.62 and 8 at 2.95 to 3.03 Å), 2 Ga at 2.67 to 2.69 Å and 2 Sn at 2.73 to 2.75 Å", "V5": "10 V (2 at 2.40 to 2.45 and 8 at 2.89 to 3.03 Å), 3 Ga (1 at 2.65 and 2 at 2.70 Å) and 1 Sn at 2.77 Å", "Ga1 and Ga2": "12 V at 2.65 to 2.73 Å [icosahedron]", "Sn": "12 V (4 at 2.73, 4 at 2.75 and 4 at 2.77 Å) [icosahedron]"}, "lowest_mixture_of_other_formulas": [{"formula": "V3Ga", "space_group": "Fm-3m", "share_of_atoms": 0.75, "formation_energy_eV_per_atom": -0.278, "structure_is_from": "our own calculations"}, {"formula": "V3Sn", "space_group": "Pm-3n", "share_of_atoms": 0.25, "formation_energy_eV_per_atom": -0.147, "structure_is_from": "the Materials Project"}], "energy_above_that_mixture_meV_per_atom": 44}, "structure": {"cell": {"a": 4.826, "b": 4.859, "c": 9.668}, "sites": [["V", "2i", 0.2536, 0, 0], ["V", "2j", 0.2415, 0, 0.5], ["V", "2r", 0, 0.5, 0.1215], ["V", "2r", 0, 0.5, 0.3645], ["V", "4v", 0.5, 0.2474, 0.2427], ["Ga", "1f", 0.5, 0.5, 0], ["Ga", "2q", 0, 0, 0.2493], ["Sn", "1h", 0.5, 0.5, 0.5]], "relaxed_in": "r²SCAN", "before_relaxation": {"source": "a calculated one from the Alexandria database", "space_group": "Pmmm", "cell": {"a": 4.833, "b": 4.854, "c": 9.606}, "sites": [["V", "2i", 0.2615, 0, 0], ["V", "2j", 0.2351, 0, 0.5], ["V", "2r", 0, 0.5, 0.1209], ["V", "2r", 0, 0.5, 0.3647], ["V", "4v", 0.5, 0.2423, 0.2408], ["Ga", "1f", 0.5, 0.5, 0], ["Ga", "2q", 0, 0, 0.249], ["Sn", "1h", 0.5, 0.5, 0.5]]}}, "notes_on_the_results": {"notes": ["In its magnetic order, a distortion strains the crystal by up to 0.8% and shifts atoms by up to 0.05 Å, which is averaged out in the structure that is given."]}, "run_times": {"relaxation_and_ground_state": ["The learned potential PET-OMat, first guess at the structure, which DFT may not use (16 atoms): 9 s on 4 vCPUs (AMD EPYC).", "r²SCAN single point, 3 runs (16 atoms): from 15 s (196 k-points, light settings) to 43 s (48 k-points, spin-polarised) on 4 vCPUs (AMD EPYC), summing to 86 s.", "r²SCAN single point, 61 runs (spin-polarised): from 10 s (16 atoms, 216 k-points, light settings) to 99 s (32 atoms, 192 k-points) on 16 vCPUs (AMD EPYC), summing to 39 min.", "r²SCAN relaxation, 5 runs (spin-polarised): from 37 s (16 atoms, 180 k-points, 6 steps) to 2.7 min (16 atoms, 180 k-points, 10 steps) on 16 vCPUs (AMD EPYC), summing to 7.0 min.", "r²SCAN single point, 3 runs (16 atoms, 196 k-points, spin-polarised, light settings): 3.3 to 3.9 min each on 16 vCPUs (AMD EPYC), summing to 11 min.", "r²SCAN single point with band energies (32 atoms, 192 k-points, bands at 163 k-points, spin-polarised): 4.2 min on 16 vCPUs (AMD EPYC).", "r²SCAN single point with density of states (32 atoms, 54 k-points, 432-point k-mesh for the density of states, spin-polarised): 2.4 min on 16 vCPUs (AMD EPYC).", "r²SCAN+SOC single point with density of states (32 atoms, 54 k-points, 432-point k-mesh for the density of states): 8.5 min on 16 vCPUs (AMD EPYC).", "Together these used 19 vCPU-hours."]}}